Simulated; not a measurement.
{"material": "amorphous Hf₂Ta₂O₉ on Si", "family": "amorphous insulators on silicon, germanium and other cubic channels", "design": {"channel": "Si", "host": "Ta", "guest": "Hf", "share": 0.5, "nitrogen": 0}, "what": "one periodic stack of amorphous Hf₂Ta₂O₉ and Si(001), with two interfaces", "formula": "Hf16Ta16O88Si88", "method": "A stack is periodic, with two abrupt interfaces on Si(001), and has no native oxide, interlayer, hydrogen or fixed charge. The insulator has just enough extra anions to take the electrons of the faces' cut bonds. The insulator was melted and quenched between the faces by the learned potential PET-MAD, with every mass set to 25 u, under restraints that keep the channel whole, its back bonds free of anions, the anions apart and the film unpolarised. Then r²SCAN relaxed it for up to about eight steps at one k-point, with the channel's inner planes held, and lined up the two sides by the potentials at their atoms. The insulator's edges are medians over 6 cells of the glass alone, which PET-MAD quenched and r²SCAN relaxed. They are from PBE0 with 1/ε∞ of exact exchange, in one snapshot of PET-MAD's zero-point and 300 K vibrations. The channel's edges are HSE06's at r²SCAN's lattice, with the valence edge raised as spin–orbit coupling raises r²SCAN's. The code is our DFT code, but for the channel's lattice and spin–orbit shift and the glass's ε∞, which are VASP's.", "check_against_measurements": {"summary": "This method failed its check, against internal photoemission from one group on 12 channels and photoemission from seven groups on silicon. Between channels, a change in the insulator's conduction edge over the channel's valence edge was 0.68 eV off (root mean square), where 0.5 was allowed and predicting no change gives 0.70. A change of insulator was 0.69 eV off for electrons, against 0.64, and 0.87 for holes, against 0.92. Without silica, both were about twice as far off as predicting no change. Against internal photoemission, the conduction edges of insulators other than silica lay 0.5 eV too low on silicon, on average, and 0.5 eV too high on germanium. Barriers for holes were 0.7 eV too high on average, and Al₂O₃'s and HfO₂'s on silicon 0.9 to 2.3 eV too high. Nine of the alloy channels weren't compared, SiGe among them. The channel's gap, which the barrier for electrons subtracts, is unchecked, as are the density, the permittivity and the bonds.", "properties": {}}, "caveats": ["The potential feels no long-range field, and it sets where the ions near the interface end up, and so the interface's dipole. Melting eight pairs again in r²SCAN moved their mean barriers by up to 0.7 eV, and the standard errors leave that out.", "A stack has a gap if r²SCAN gives it over 0.3 eV at its one k-point. The others are averaged in, and the mean is unsound if they are the majority.", "By our own rule, a cell is partly crystallised if its cations' strongest Bragg peak is over half a perfect crystal's. Glassy ones have 0.15 to 0.4 of it, and some lie between.", "The hybrid's gaps of these glasses can miss those of real films by about 2 eV either way. Silica's is 9.9 eV against a measured 8.9 (Afanas'ev and Stesmans, 2000)."], "against_photoemission": "This very pair wasn't compared. In the check's Al₂Hf₂O₇ on Si, the insulator's conduction edge over the channel's valence edge is 0.76 eV below one group's measured value, and the barrier for holes is 1.77 eV above one group's measured value. In the check's HfO₂ on Si, the insulator's conduction edge over the channel's valence edge is 0.65 eV below the median of 3 series of measurements (whose values span 0.1 eV), and the barrier for holes is 1.12 eV above the median of 6 series of measurements (whose values span 0.6 eV). In the check's Hf₀.₇Si₀.₃O₂ on Si, the insulator's conduction edge over the channel's valence edge is 0.37 eV below the median of 2 series of measurements (whose values span 0.5 eV), and the barrier for holes is 1.20 eV above the median of 2 series of measurements (whose values span 0.6 eV). In the check's Hf₀.₉Si₀.₁O₂ on Si, the insulator's conduction edge over the channel's valence edge is 0.25 eV below one group's measured value, and the barrier for holes is 0.63 eV above one group's measured value. In the check's Ta₂O₅ on Si, the barrier for holes is 0.53 eV above one group's measured value. This design may miss by another amount.", "this_stack": {"electron_barrier_ev": 1.551, "hole_barrier_ev": 3.21, "r2scan_gap_at_one_k_point_ev": 1.161}, "mean_of_all_stacks": {"electron_barrier_ev": 1.043, "hole_barrier_ev": 3.718, "percent_with_a_gap": 100.0}, "partly_crystallised": false, "strongest_bragg_peak_of_the_cations": 0.294, "mean_atom_of_the_channel_faces": {"bonds_to_insulator_anions": 2.062, "bonds_to_insulator_cations": 0.0, "bonds_along_the_face": 0.0, "share_with_under_four_bonds": 0.0}, "largest_force_left_ev_angstrom": 0.144, "quench_ps": 13.8, "structure_from_learned_potential": {"lattice_angstrom": [[10.88, 0.0, 0.0], [0.0, 10.88, 0.0], [0.0, 0.0, 31.1]], "sites_fractional": [["Si", 0.994, 0.9688, 0.4354], ["Si", 0.2775, 0.2713, 0.4493], ["Si", 0.0117, 0.522, 0.434], ["Si", 0.2194, 0.7221, 0.4336], ["Si", 0.5138, 0.0297, 0.4408], ["Si", 0.7181, 0.2369, 0.4438], ["Si", 0.5028, 0.4686, 0.4349], ["Si", 0.774, 0.7528, 0.4367], ["Si", 0.1326, 0.3701, 0.3986], ["Si", 0.376, 0.1354, 0.3948], ["Si", 0.1286, 0.8696, 0.3883], ["Si", 0.3774, 0.6146, 0.3972], ["Si", 0.6284, 0.3612, 0.3891], ["Si", 0.8769, 0.1299, 0.402], ["Si", 0.6202, 0.8729, 0.4003], ["Si", 0.8765, 0.6239, 0.3882], ["Si", 0.0011, 0.25, 0.3537], ["Si", 0.2556, 0.0052, 0.3503], ["Si", 0.9986, 0.7508, 0.3463], ["Si", 0.2496, 0.4965, 0.3513], ["Si", 0.4974, 0.2456, 0.3474], ["Si", 0.7507, 0.0001, 0.3544], ["Si", 0.4983, 0.7488, 0.3533], ["Si", 0.7484, 0.4966, 0.3486], ["Si", 0.125, 0.125, 0.3061], ["Si", 0.375, 0.375, 0.3061], ["Si", 0.125, 0.625, 0.3061], ["Si", 0.375, 0.875, 0.3061], ["Si", 0.625, 0.125, 0.3061], ["Si", 0.875, 0.375, 0.3061], ["Si", 0.625, 0.625, 0.3061], ["Si", 0.875, 0.875, 0.3061], ["Si", 0.0, 0.0, 0.2624], ["Si", 0.25, 0.25, 0.2624], ["Si", 0.0, 0.5, 0.2624], ["Si", 0.25, 0.75, 0.2624], ["Si", 0.5, 0.0, 0.2624], ["Si", 0.75, 0.25, 0.2624], ["Si", 0.5, 0.5, 0.2624], ["Si", 0.75, 0.75, 0.2624], ["Si", 0.125, 0.375, 0.2186], ["Si", 0.375, 0.125, 0.2186], ["Si", 0.125, 0.875, 0.2186], ["Si", 0.375, 0.625, 0.2186], ["Si", 0.625, 0.375, 0.2186], ["Si", 0.875, 0.125, 0.2186], ["Si", 0.625, 0.875, 0.2186], ["Si", 0.875, 0.625, 0.2186], ["Si", 0.0, 0.25, 0.1749], ["Si", 0.25, 0.0, 0.1749], ["Si", 0.0, 0.75, 0.1749], ["Si", 0.25, 0.5, 0.1749], ["Si", 0.5, 0.25, 0.1749], ["Si", 0.75, 0.0, 0.1749], ["Si", 0.5, 0.75, 0.1749], ["Si", 0.75, 0.5, 0.1749], ["Si", 0.125, 0.125, 0.1312], ["Si", 0.375, 0.375, 0.1312], ["Si", 0.125, 0.625, 0.1312], ["Si", 0.375, 0.875, 0.1312], ["Si", 0.625, 0.125, 0.1312], ["Si", 0.875, 0.375, 0.1312], ["Si", 0.625, 0.625, 0.1312], ["Si", 0.875, 0.875, 0.1312], ["Si", 0.9997, 0.9978, 0.0869], ["Si", 0.2508, 0.2484, 0.0876], ["Si", 0.9931, 0.5027, 0.0869], ["Si", 0.25, 0.7543, 0.0871], ["Si", 0.4984, 0.9965, 0.0855], ["Si", 0.7525, 0.2489, 0.087], ["Si", 0.4964, 0.5004, 0.0892], ["Si", 0.7523, 0.7524, 0.0862], ["Si", 0.1198, 0.3723, 0.0465], ["Si", 0.3667, 0.1193, 0.0418], ["Si", 0.125, 0.8771, 0.0418], ["Si", 0.3741, 0.6243, 0.0453], ["Si", 0.6188, 0.3749, 0.0468], ["Si", 0.8725, 0.1163, 0.0423], ["Si", 0.6293, 0.874, 0.0407], ["Si", 0.875, 0.6312, 0.0399], ["Si", 0.0173, 0.2269, 0.0031], ["Si", 0.2268, 0.0141, 0.9939], ["Si", 0.0266, 0.7366, 0.9955], ["Si", 0.2225, 0.5195, 0.0058], ["Si", 0.5162, 0.2281, 0.0039], ["Si", 0.7274, 0.0215, 0.9936], ["Si", 0.5217, 0.723, 0.0019], ["Si", 0.7216, 0.5173, 0.0038], ["O", 0.7926, 0.7031, 0.4889], ["Ta", 0.1642, 0.2759, 0.6239], ["O", 0.5789, 0.6548, 0.8078], ["O", 0.6456, 0.1564, 0.8749], ["O", 0.6098, 0.4235, 0.6319], ["O", 0.538, 0.0078, 0.7162], ["O", 0.3637, 0.9479, 0.65], ["O", 0.6459, 0.5182, 0.5479], ["O", 0.4093, 0.3611, 0.4541], ["O", 0.6225, 0.1251, 0.4568], ["O", 0.8276, 0.9355, 0.5393], ["O", 0.2696, 0.4483, 0.9645], ["O", 0.0352, 0.9191, 0.6518], ["Hf", 0.2185, 0.7755, 0.7668], ["O", 0.7436, 0.1609, 0.7079], ["Ta", 0.4455, 0.0916, 0.6771], ["O", 0.5326, 0.7225, 0.6078], ["O", 0.4313, 0.9853, 0.4833], ["Ta", 0.9811, 0.8943, 0.7076], ["O", 0.9151, 0.4866, 0.4711], ["O", 0.0075, 0.7979, 0.9489], ["O", 0.5214, 0.2629, 0.6999], ["O", 0.372, 0.2249, 0.8668], ["O", 0.4574, 0.7859, 0.9604], ["Ta", 0.3732, 0.8335, 0.9094], ["Ta", 0.2518, 0.4134, 0.5452], ["Hf", 0.5219, 0.5439, 0.5963], ["O", 0.0791, 0.8993, 0.8305], ["O", 0.3573, 0.2358, 0.7863], ["O", 0.301, 0.2858, 0.5835], ["O", 0.893, 0.3861, 0.7259], ["Hf", 0.3454, 0.3462, 0.9203], ["Hf", 0.5221, 0.1792, 0.8305], ["O", 0.5561, 0.724, 0.7005], ["Hf", 0.0236, 0.0519, 0.7938], ["O", 0.9599, 0.2747, 0.9573], ["O", 0.5489, 0.0125, 0.8046], ["O", 0.7603, 0.9997, 0.9441], ["O", 0.371, 0.8145, 0.7983], ["Hf", 0.21, 0.5814, 0.671], ["O", 0.6247, 0.1296, 0.9954], ["Ta", 0.644, 0.6715, 0.7473], ["O", 0.8428, 0.266, 0.6441], ["Hf", 0.0418, 0.1611, 0.9101], ["O", 0.8152, 0.9093, 0.7188], ["O", 0.4765, 0.7216, 0.8759], ["O", 0.2464, 0.3914, 0.6598], ["Ta", 0.7532, 0.4946, 0.5034], ["O", 0.0876, 0.3802, 0.5822], ["Ta", 0.0505, 0.8328, 0.8866], ["O", 0.4309, 0.9506, 0.8729], ["Ta", 0.8395, 0.38, 0.9111], ["O", 0.2993, 0.1656, 0.6957], ["O", 0.9751, 0.4656, 0.8975], ["Ta", 0.5107, 0.357, 0.7542], ["O", 0.161, 0.5672, 0.5427], ["O", 0.647, 0.8384, 0.7734], ["O", 0.0744, 0.2547, 0.6798], ["O", 0.1159, 0.12, 0.9778], ["Hf", 0.2185, 0.3113, 0.7254], ["O", 0.6156, 0.5325, 0.4632], ["O", 0.2323, 0.1286, 0.4725], ["O", 0.6156, 0.2129, 0.775], ["Ta", 0.5342, 0.8404, 0.8262], ["Hf", 0.968, 0.554, 0.7456], ["O", 0.1153, 0.9278, 0.7506], ["Hf", 0.1963, 0.9261, 0.6182], ["O", 0.2905, 0.7083, 0.7136], ["O", 0.8797, 0.8668, 0.447], ["O", 0.3982, 0.4952, 0.5504], ["O", 0.5257, 0.389, 0.8183], ["O", 0.2374, 0.9453, 0.5539], ["Ta", 0.26, 0.9697, 0.4961], ["O", 0.4656, 0.269, 0.9577], ["O", 0.0254, 0.7272, 0.7164], ["O", 0.1082, 0.6315, 0.451], ["O", 0.9688, 0.6985, 0.8677], ["Hf", 0.6908, 0.0279, 0.7553], ["O", 0.9308, 0.4896, 0.804], ["O", 0.7376, 0.3239, 0.4867], ["O", 0.6766, 0.8813, 0.862], ["O", 0.1148, 0.645, 0.7922], ["O", 0.9661, 0.9906, 0.8978], ["Hf", 0.6577, 0.2655, 0.6538], ["O", 0.8421, 0.0421, 0.8091], ["O", 0.1776, 0.279, 0.9012], ["O", 0.0526, 0.9461, 0.4864], ["Hf", 0.0513, 0.545, 0.8425], ["O", 0.9881, 0.7401, 0.5594], ["Hf", 0.7706, 0.0285, 0.8788], ["O", 0.8754, 0.5083, 0.5532], ["O", 0.3842, 0.5746, 0.6457], ["O", 0.161, 0.1074, 0.6163], ["O", 0.9664, 0.0852, 0.7301], ["O", 0.427, 0.4837, 0.8943], ["Ta", 0.2274, 0.2581, 0.8299], ["O", 0.6059, 0.4937, 0.7425], ["O", 0.2356, 0.7516, 0.6331], ["O", 0.7772, 0.4369, 0.9644], ["Ta", 0.9177, 0.8302, 0.5135], ["O", 0.6209, 0.6181, 0.9854], ["O", 0.1051, 0.1334, 0.8471], ["Ta", 0.9055, 0.2356, 0.6995], ["O", 0.8056, 0.6429, 0.7363], ["O", 0.1945, 0.4235, 0.8334], ["Hf", 0.5588, 0.5308, 0.8568], ["O", 0.1252, 0.4844, 0.721], ["O", 0.2601, 0.8062, 0.475], ["Hf", 0.4245, 0.7545, 0.6563], ["O", 0.3593, 0.4252, 0.7385], ["O", 0.7153, 0.4578, 0.8799], ["O", 0.2158, 0.7714, 0.8929], ["O", 0.1263, 0.6251, 0.9902], ["O", 0.2767, 0.9558, 0.949], ["O", 0.5492, 0.1353, 0.6306], ["O", 0.0501, 0.5753, 0.635], ["Ta", 0.0183, 0.5696, 0.5763], ["O", 0.8786, 0.2207, 0.8857], ["O", 0.2168, 0.3434, 0.493], ["O", 0.1234, 0.2265, 0.7759]]}, "structure_after_r2scan": {"lattice_angstrom": [[10.88, 0.0, 0.0], [0.0, 10.88, 0.0], [0.0, 0.0, 31.1]], "sites_fractional": [["Si", 0.9932, 0.9685, 0.4347], ["Si", 0.2783, 0.2705, 0.447], ["Si", 0.0114, 0.5255, 0.433], ["Si", 0.2187, 0.7249, 0.4324], ["Si", 0.5149, 0.0306, 0.4402], ["Si", 0.7181, 0.2375, 0.4431], ["Si", 0.5027, 0.4698, 0.4332], ["Si", 0.7737, 0.7543, 0.435], ["Si", 0.1317, 0.3714, 0.3997], ["Si", 0.3781, 0.1362, 0.3947], ["Si", 0.1282, 0.8716, 0.3874], ["Si", 0.3774, 0.6173, 0.397], ["Si", 0.63, 0.3625, 0.3885], ["Si", 0.8776, 0.1311, 0.4024], ["Si", 0.6192, 0.8733, 0.4002], ["Si", 0.876, 0.6244, 0.3873], ["Si", 0.0019, 0.2511, 0.3538], ["Si", 0.2568, 0.0064, 0.3499], ["Si", 0.9986, 0.7514, 0.3458], ["Si", 0.2493, 0.4967, 0.3516], ["Si", 0.4989, 0.2465, 0.347], ["Si", 0.7511, 0.0006, 0.3545], ["Si", 0.4983, 0.7494, 0.3526], ["Si", 0.7488, 0.4968, 0.3478], ["Si", 0.125, 0.125, 0.3061], ["Si", 0.375, 0.375, 0.3061], ["Si", 0.125, 0.625, 0.3061], ["Si", 0.375, 0.875, 0.3061], ["Si", 0.625, 0.125, 0.3061], ["Si", 0.875, 0.375, 0.3061], ["Si", 0.625, 0.625, 0.3061], ["Si", 0.875, 0.875, 0.3061], ["Si", 0.0, 0.0, 0.2624], ["Si", 0.25, 0.25, 0.2624], ["Si", 0.0, 0.5, 0.2624], ["Si", 0.25, 0.75, 0.2624], ["Si", 0.5, 0.0, 0.2624], ["Si", 0.75, 0.25, 0.2624], ["Si", 0.5, 0.5, 0.2624], ["Si", 0.75, 0.75, 0.2624], ["Si", 0.125, 0.375, 0.2186], ["Si", 0.375, 0.125, 0.2186], ["Si", 0.125, 0.875, 0.2186], ["Si", 0.375, 0.625, 0.2186], ["Si", 0.625, 0.375, 0.2186], ["Si", 0.875, 0.125, 0.2186], ["Si", 0.625, 0.875, 0.2186], ["Si", 0.875, 0.625, 0.2186], ["Si", 0.0, 0.25, 0.1749], ["Si", 0.25, 0.0, 0.1749], ["Si", 0.0, 0.75, 0.1749], ["Si", 0.25, 0.5, 0.1749], ["Si", 0.5, 0.25, 0.1749], ["Si", 0.75, 0.0, 0.1749], ["Si", 0.5, 0.75, 0.1749], ["Si", 0.75, 0.5, 0.1749], ["Si", 0.125, 0.125, 0.1312], ["Si", 0.375, 0.375, 0.1312], ["Si", 0.125, 0.625, 0.1312], ["Si", 0.375, 0.875, 0.1312], ["Si", 0.625, 0.125, 0.1312], ["Si", 0.875, 0.375, 0.1312], ["Si", 0.625, 0.625, 0.1312], ["Si", 0.875, 0.875, 0.1312], ["Si", 0.9996, 0.9988, 0.0868], ["Si", 0.2506, 0.2491, 0.0876], ["Si", 0.9929, 0.5038, 0.0868], ["Si", 0.2501, 0.7548, 0.087], ["Si", 0.4985, 0.9975, 0.0855], ["Si", 0.7518, 0.25, 0.087], ["Si", 0.4964, 0.5009, 0.0891], ["Si", 0.7523, 0.7532, 0.0861], ["Si", 0.1214, 0.3752, 0.0464], ["Si", 0.3687, 0.1226, 0.0415], ["Si", 0.1259, 0.8794, 0.0415], ["Si", 0.3749, 0.6262, 0.045], ["Si", 0.6201, 0.3769, 0.0464], ["Si", 0.8733, 0.1193, 0.0421], ["Si", 0.6304, 0.8769, 0.0405], ["Si", 0.8765, 0.6341, 0.0395], ["Si", 0.0185, 0.2307, 0.0034], ["Si", 0.2278, 0.018, 0.9943], ["Si", 0.0286, 0.7399, 0.9951], ["Si", 0.223, 0.5229, 0.0057], ["Si", 0.5183, 0.2311, 0.0036], ["Si", 0.7291, 0.0251, 0.9938], ["Si", 0.5232, 0.7255, 0.0023], ["Si", 0.7226, 0.5209, 0.0042], ["O", 0.789, 0.7053, 0.487], ["Ta", 0.1785, 0.2817, 0.627], ["O", 0.5821, 0.666, 0.8076], ["O", 0.6509, 0.1635, 0.8744], ["O", 0.6102, 0.4361, 0.6308], ["O", 0.5364, 0.0227, 0.7158], ["O", 0.3646, 0.9623, 0.6488], ["O", 0.6516, 0.5359, 0.5477], ["O", 0.4098, 0.3625, 0.4517], ["O", 0.6219, 0.127, 0.4565], ["O", 0.8231, 0.935, 0.5388], ["O", 0.2713, 0.4542, 0.9638], ["O", 0.0349, 0.9262, 0.6512], ["Hf", 0.2165, 0.7894, 0.768], ["O", 0.7454, 0.1741, 0.7084], ["Ta", 0.4477, 0.1062, 0.6755], ["O", 0.5339, 0.7375, 0.6068], ["O", 0.4317, 0.9888, 0.4828], ["Ta", 0.9808, 0.9082, 0.7071], ["O", 0.9138, 0.4922, 0.4703], ["O", 0.0125, 0.802, 0.9479], ["O", 0.5229, 0.2752, 0.6998], ["O", 0.3765, 0.2356, 0.8657], ["O", 0.4598, 0.79, 0.9604], ["Ta", 0.3752, 0.8404, 0.91], ["Ta", 0.2582, 0.4124, 0.546], ["Hf", 0.5252, 0.5589, 0.5949], ["O", 0.0868, 0.9058, 0.8287], ["O", 0.3566, 0.2475, 0.7845], ["O", 0.3137, 0.2905, 0.5865], ["O", 0.8943, 0.4001, 0.7264], ["Hf", 0.3486, 0.3533, 0.9204], ["Hf", 0.5278, 0.1903, 0.8308], ["O", 0.5585, 0.7364, 0.6999], ["Hf", 0.026, 0.0612, 0.7935], ["O", 0.9627, 0.2797, 0.9573], ["O", 0.548, 0.0237, 0.8046], ["O", 0.7645, 0.0026, 0.944], ["O", 0.373, 0.8264, 0.7979], ["Hf", 0.2119, 0.5958, 0.6709], ["O", 0.6261, 0.1331, 0.993], ["Ta", 0.6458, 0.6845, 0.7471], ["O", 0.8439, 0.2802, 0.6449], ["Hf", 0.0456, 0.1676, 0.9104], ["O", 0.8142, 0.9233, 0.7178], ["O", 0.4787, 0.7291, 0.8753], ["O", 0.2504, 0.4096, 0.6617], ["Ta", 0.7535, 0.4962, 0.5023], ["O", 0.0981, 0.3815, 0.5848], ["Ta", 0.0551, 0.8397, 0.8861], ["O", 0.4341, 0.9577, 0.8735], ["Ta", 0.8419, 0.3864, 0.9111], ["O", 0.2987, 0.1898, 0.6883], ["O", 0.9765, 0.4742, 0.8974], ["Ta", 0.5135, 0.3702, 0.7547], ["O", 0.16, 0.5609, 0.54], ["O", 0.6463, 0.8512, 0.7729], ["O", 0.0757, 0.2706, 0.6809], ["O", 0.1176, 0.1247, 0.978], ["Hf", 0.2223, 0.3271, 0.7264], ["O", 0.6137, 0.5313, 0.4632], ["O", 0.2265, 0.124, 0.4681], ["O", 0.6185, 0.2234, 0.7752], ["Ta", 0.5354, 0.8504, 0.8262], ["Hf", 0.9704, 0.5673, 0.7464], ["O", 0.1184, 0.9424, 0.749], ["Hf", 0.1971, 0.9363, 0.6173], ["O", 0.2878, 0.7229, 0.7143], ["O", 0.8776, 0.8681, 0.4457], ["O", 0.4005, 0.5025, 0.5509], ["O", 0.5293, 0.4013, 0.8181], ["O", 0.2378, 0.9534, 0.5536], ["Ta", 0.2605, 0.9724, 0.4952], ["O", 0.467, 0.2743, 0.9574], ["O", 0.0252, 0.7414, 0.7178], ["O", 0.1085, 0.6339, 0.4499], ["O", 0.9686, 0.71, 0.866], ["Hf", 0.6906, 0.0403, 0.7552], ["O", 0.9322, 0.5013, 0.8045], ["O", 0.7374, 0.3247, 0.4864], ["O", 0.6797, 0.8898, 0.8612], ["O", 0.1163, 0.6545, 0.7926], ["O", 0.9706, 0.9975, 0.8965], ["Hf", 0.6595, 0.2801, 0.654], ["O", 0.8439, 0.0505, 0.8085], ["O", 0.1812, 0.285, 0.9004], ["O", 0.048, 0.9468, 0.4858], ["Hf", 0.0527, 0.555, 0.843], ["O", 0.9862, 0.735, 0.5561], ["Hf", 0.7754, 0.0344, 0.8792], ["O", 0.879, 0.4982, 0.5526], ["O", 0.3872, 0.5901, 0.6452], ["O", 0.1557, 0.1152, 0.617], ["O", 0.9679, 0.0968, 0.7298], ["O", 0.4319, 0.4897, 0.8939], ["Ta", 0.2288, 0.2661, 0.8301], ["O", 0.6084, 0.5061, 0.742], ["O", 0.2379, 0.7638, 0.633], ["O", 0.7802, 0.4424, 0.9643], ["Ta", 0.9134, 0.8315, 0.5123], ["O", 0.6211, 0.6201, 0.985], ["O", 0.108, 0.1405, 0.8467], ["Ta", 0.9075, 0.2499, 0.6999], ["O", 0.8072, 0.6551, 0.7364], ["O", 0.1938, 0.4309, 0.8326], ["Hf", 0.5626, 0.5422, 0.8574], ["O", 0.1274, 0.4972, 0.7221], ["O", 0.2591, 0.81, 0.4737], ["Hf", 0.4273, 0.768, 0.6556], ["O", 0.3638, 0.4402, 0.7391], ["O", 0.7177, 0.4649, 0.8796], ["O", 0.2194, 0.7767, 0.8912], ["O", 0.127, 0.6276, 0.9889], ["O", 0.2767, 0.9623, 0.9485], ["O", 0.5544, 0.1475, 0.6305], ["O", 0.055, 0.5847, 0.6333], ["Ta", 0.0198, 0.5671, 0.5749], ["O", 0.8832, 0.2276, 0.8855], ["O", 0.2293, 0.3326, 0.4952], ["O", 0.1253, 0.2358, 0.7757]]}, "definitions": "The barrier for holes is the channel's valence edge less the insulator's, and that for electrons is the insulator's conduction edge less the channel's. By our own rule, the glass's valence edge passes over one filled level for every 20 anions, which in oxides usually puts it 0.2 to 0.7 eV under the highest, and with nitrogen can put it further. Its conduction edge passes over up to as many empty levels that are spread over fewer than ten atoms.", "run_times": ["r²SCAN and HSE06 on the channel's crystal in our DFT code (8 atoms): 26 s on 16 vCPUs (Intel Xeon).", "melt, quench and vibrations of the glass with PET-MAD, 6 runs (104 atoms): 1,534 to 1,599 s each on 4 vCPUs (AMD EPYC).", "r²SCAN relaxation of the glass in our DFT code, 6 runs (104 atoms): 231 to 659 s each on 16 vCPUs (AMD EPYC, Intel Xeon).", "levels of the glass in our DFT code, once with HSE06 and twice with dielectric-dependent PBE0, 6 runs (104 atoms): 315 to 992 s each on 16 vCPUs (AMD EPYC, Intel Xeon).", "melt and quench of the insulator on the channel with PET-MAD, 10 runs (208 atoms): 1,028 to 1,961 s each on 16 vCPUs (AMD EPYC, Intel Xeon).", "r²SCAN relaxation of the stack in our DFT code, 10 runs (208 atoms): 125 to 600 s each on 16 vCPUs (AMD EPYC, Intel Xeon)."]}